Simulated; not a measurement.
{"property": "migration barrier of a dopant or an impurity", "host": "HfO2", "host_structure": "polar orthorhombic", "guest": "Ni", "defect": "interstitial Ni", "charge": 2, "unpaired_electrons": 2, "choice_of_charge": "A rough first look in r²SCAN tried the charges +2, +1 and 0. This one was taken as the lowest of those over part of the gap. It needn't be the stable one at a given Fermi level.", "definition": "The highest point of the lowest path that was found on which the guest can travel without end in at least one direction, counted from the defect's lowest form (a form is a relaxed local minimum), at a fixed charge and spin. As for diffusion in equilibrium, the path needn't pass through that form, though a guest that starts there has to get out of it first. The guest may take a host atom's site while that atom stays beside it (within 3.3 Å for the lowest form, unless the path has a lower one, and about 4.7 Å on the way, or 0.3 Å more in the larger cell). It leaves out the energy to form the defect, and any trapping at others.", "method": "Plane-wave PAW DFT in our DFT code, on the host's r²SCAN lattice, with the supercell fixed and all atoms free. Forms were relaxed from many starts and joined by climbing-image elastic bands, in r²SCAN at 420 eV, in 96 sites with one mean-value k-point. The search then went on from its low forms and hops in 288 sites with the Γ point. In all it took 239 relaxations and 182 bands in r²SCAN. r²SCAN's barrier is from single points on the deciding structures, at 520 eV with one mean-value k-point. HSE06's adds to each of those the change from r²SCAN to HSE06 in the 96-site cell, where both relaxed the forms and the bands. HSE06 had no search of its own. The number of unpaired electrons was held, and a path on which it changes could be lower. A charged cell has a uniform background, and no correction, which would nearly cancel in a barrier. There is no zero-point, thermal, spin–orbit or added dispersion term.", "known_errors": "Against measured barriers of interstitials, r²SCAN missed 13 in covalent semiconductors, mostly silicon, by 0.11 eV on average (at worst 0.75 too low); 5 of H, Li and He in TiO₂, SnO₂ and In₂O₃ by 0.42 eV on average (at worst 1.15 too low); and 10 loosely measured ones, most in nitrides, by 0.43 eV on average (at worst 1.15 too low). HSE06 did about as well. None was of a halogen or in HfO₂, ZrO₂ or Al₂O₃, and a measured barrier can include trapping or be along a harder direction. The search can miss a lower form or path. A second one, with other random starts and twice the effort, moved 3 of 97 barriers by over 0.1 eV. VASP, on the same structures, came within 0.02 eV of 18 r²SCAN barriers of closed-shell defects in hosts with a gap, on average, and 0.11 at worst.", "migration_barrier_eV": {"r2SCAN": 2.24, "HSE06": 2.41}, "r2SCAN_barrier_is_for_travel": "along [0 0 1]", "directions": {"about": "These are r²SCAN's as relaxed, and those by extent count from form A. Directions and planes are in the conventional cell, and stand for their equivalents, which together may span more dimensions than one path does. All but the lowest had a lighter search, and so are upper bounds.", "r2SCAN_barriers_by_extent_of_travel_eV": {"along [0 0 1]": 2.24, "within the (0 1 0) plane": 2.69, "in all three dimensions": 3.68}}, "path": {"about": "Structures and energies here are r²SCAN's as relaxed, before the final single points, and energies count from form A. A letter stands for all of a form's copies by symmetry, and a hop may be taken either way. Up to five of the lowest forms are listed, with those on the path. Other atoms than those named may lie well off their sites.", "forms": {"A": {"r2SCAN_energy_eV": 0.0, "is": "Ni between the sites. Nearest to the guest are 6 O at 1.89 to 2.19 Å."}, "B": {"r2SCAN_energy_eV": 1.21, "is": "Ni between the sites. Nearest to the guest are 5 O at 1.87 to 2.10 Å."}, "C": {"r2SCAN_energy_eV": 2.24, "is": "Ni 0.9 Å from a site of Hf, with a displaced Hf atom 2.5 Å from it. Nearest to the guest are 5 O at 1.88 to 2.09 Å."}, "D": {"r2SCAN_energy_eV": 2.33, "is": "Ni between the sites, with a displaced Hf atom 2.5 Å from it. Nearest to the guest are 4 O at 1.78 to 2.02 Å."}}, "hops": [{"hop": 1, "between": ["A", "A"], "largest_moves": "Ni by 3.0 Å", "r2SCAN_energies_along_it_eV": [0.0, 0.23, 1.5, 2.24, 2.2, 2.06, 1.41, 0.22, 0.0], "is_the_highest": true, "its_moments_or_occupations_change_on_the_way": true}], "a_sequence_of_hops_that_repeats": [1], "at_the_highest_saddle": "Nearest to the guest are 3 O at 1.82 to 1.87 Å and 1 O at 2.23 Å."}, "other_spins_with_energies_over_this_lowest_form": [{"unpaired_electrons": 0, "is_a_closed_shell": true, "lowest_form_eV": {"r2SCAN_in_the_smaller_cell": 0.29}, "top_of_its_path_eV": {"r2SCAN_in_the_smaller_cell": 2.58}}], "r2SCAN_as_relaxed_by_sites_in_the_supercell_eV": {"96": 2.19, "288": 2.25, "96, for the larger cell's form and saddle": 2.19}, "structures": {"about": "The cells are the host's r²SCAN ones. The atoms are those within 4.5 Å of the guest, in Å from it, as r²SCAN relaxed them. The saddle needn't lie beside the lowest form.", "space_group": "Pca2_1 (29)", "conventional_cell_ang": [[5.246, 0.0, 0.0], [0.0, 5.03, 0.0], [0.0, 0.0, 5.059]], "supercell_ang": [[10.493, 0.0, 10.118], [10.493, 0.0, -10.118], [0.0, 15.091, -10.118]], "lowest_form": ["Ni 0.00 0.00 0.00", "O 1.32 0.88 -1.03", "O -1.08 -1.28 0.99", "O -0.58 -1.23 -1.48", "O -0.10 1.38 1.49", "O -1.31 1.34 -0.86", "O 1.47 -1.34 0.92", "Hf -2.51 -0.27 -0.20", "Hf 0.77 -0.17 2.54", "Hf 0.43 2.62 -0.26", "Hf 0.37 -2.73 -0.21", "O 2.01 -1.57 -1.51", "Hf 0.77 -0.28 -2.85", "Hf 3.05 -0.24 -0.20", "O 2.51 0.77 1.64", "O -2.84 0.77 1.59", "O -0.15 1.43 -3.47", "O -0.64 -1.27 3.57", "Hf -1.92 2.44 2.29", "O -0.17 -3.60 1.59", "O -1.38 -3.60 -0.96", "Hf -1.95 -2.62 2.32", "O 1.78 3.44 1.05", "O -3.33 -1.66 -1.50", "O -0.84 3.79 1.03", "O -3.62 -1.60 1.06", "Hf -1.90 2.42 -2.78", "O -0.68 3.81 -1.52", "O 3.88 1.45 -0.94", "O 1.98 3.45 -1.50", "Hf -1.89 -2.62 -2.77", "O -4.07 0.76 -0.98", "O -0.83 -1.24 -4.02", "O 2.49 0.74 -3.50", "O 2.01 -1.59 3.54", "O -1.29 1.38 4.02", "O -2.77 0.72 -3.44"], "highest_saddle": ["Ni 0.00 0.00 0.00", "O -0.11 1.68 -0.70", "O 1.09 -1.44 0.41", "O -1.71 -0.66 0.33", "O 0.41 1.22 1.82", "O -0.27 -1.16 -1.98", "Hf 2.21 0.30 1.07", "Hf -1.37 0.57 -2.00", "Hf -0.85 -2.46 0.89", "O -0.32 -1.37 2.71", "O -2.54 1.65 -0.55", "Hf -0.90 2.84 0.84", "Hf 1.50 -2.29 -1.69", "O 2.79 1.72 -0.40", "O 2.31 -0.57 -2.40", "O 0.35 1.39 -3.07", "O -2.23 1.75 2.03", "Hf -1.20 0.35 3.31", "Hf 1.44 2.78 -1.73", "Hf -3.53 0.40 0.83", "O 0.25 -3.68 -0.45", "O 3.67 -0.66 0.09", "O 2.43 -0.61 2.84", "O 0.92 3.75 0.10", "O -2.98 -0.57 -2.48", "O -2.98 -0.58 2.70", "O -2.41 -3.27 -0.43", "O 3.16 1.74 2.17", "O 0.38 -3.74 2.10", "Hf 1.43 -2.35 3.37", "O -2.34 1.94 -3.12", "O 2.88 -3.27 -0.44", "Hf 4.08 0.42 -1.74"]}, "warnings_in_any_run_including_those_set_aside": {"cutoff_below_recommended": "The cutoff of 420 eV is below the recommended 500 eV.", "changed_orbitals": "An atom's p, d or f electrons moved to other orbitals or atoms between two SCF runs.", "lost_moment": "An atom or the cell lost its initial magnetic moment.", "changed_spin": "The magnetic moment of an atom or the cell changed by 0.5 Bohr magnetons between two SCF runs.", "neb_electronic_states": "The barrier may be based on energies from two different electronic states.", "neb_end_point": "The last end point is at least 1.172 eV higher than another geometry on the same side of the energy maximum, so the barrier from this end point is underestimated."}, "run_times": ["a first look at one charge, with several r²SCAN relaxations side by side, in our DFT code (97 atoms): 668 s on 16 vCPUs (AMD EPYC).", "a stretch of the search, which is many r²SCAN relaxations and elastic bands, in our DFT code, 9 runs (97 atoms): 1,808 to 7,158 s each on 16 vCPUs (AMD EPYC).", "r²SCAN single point, in our DFT code, 6 runs (97 atoms): 22 to 54 s each on 16 vCPUs (AMD EPYC).", "a stretch of the search, which is many r²SCAN relaxations and elastic bands, in our DFT code, 2 runs (289 atoms): 3,764 to 6,133 s each on 32 vCPUs (AMD EPYC).", "r²SCAN single point, at the higher cutoff and on the finer mesh, in our DFT code, 2 runs (289 atoms): 449 to 463 s each on 16 vCPUs (AMD EPYC).", "relaxations in r²SCAN and then in HSE06, in our DFT code (97 atoms): 419 s on 16 vCPUs (AMD EPYC).", "elastic bands in r²SCAN and then in HSE06, with their ends' relaxations, in our DFT code (97 atoms): 2,747 s on 16 vCPUs (AMD EPYC).", "elastic bands in r²SCAN and then in HSE06, with their ends' relaxations, in our DFT code (97 atoms): 1,529 s on 32 vCPUs (AMD EPYC).", "HSE06 single point, in our DFT code (97 atoms): 285 s on 16 vCPUs (AMD EPYC)."]}